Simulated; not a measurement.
{"formula": "Ba2BiSbO6", "space_group": "C2/m", "property": "point defect", "of": {"defect": "Sb on Bi's site"}, "method": {"name": "r²SCAN supercell at one k-point, searched from several starting structures in PBEsol, corrected for its size, and set against HSE06's band edges", "program": "VASP 6.6.1, with our DFT code for the band edges and the permittivity, and pydefect 0.10.1 for the correction", "known_error": "This sort of defect wasn't checked systematically, but donors' levels deeper than 0.1 eV were 0.4 eV from measured ones on average, and anion vacancies' 0.6 eV; formation energies were 0.5 eV off for Schottky and Frenkel pairs, nearly all in halides, and a like calculation of neutral oxygen vacancies was 0.8 eV off."}, "notes": ["Charges from +2 to −2 were calculated, in a supercell of 60 atoms whose images lie 10.5 Å apart. There, at one mean-value k-point, away from Γ, VASP relaxed 16 defect structures with PBEsol, and then, with r²SCAN, the best at each charge that the defect held. A relaxation stops, often at its first step in the second functional, once it is predicted to gain under 4 meV more in the first or 8 meV in the second, and that gain is counted. One that runs out of steps may have up to 50 meV left. The size correction (after Kumagai and Oba) uses a static permittivity of 28 to 32 by axis.", "An electron that might trap itself beside it wasn't sought. Only the nearest neighbours are listed, so longer bonds may be left out. In such a compound of Bi, HSE06's gap may be too wide as well as too narrow, and the levels' depths err with it. The edges' error also passes into the formation energies of charged states, and of those with a shallow or localised carrier.", "The remaining notes are on the crystal's structure and ground state.", "With spin–orbit coupling a gap in r²SCAN is usually too narrow, so it needn't be nearer the real one than the gap without."], "caution": "Some of these results are doubtful; see the notes after them.", "values": {"host_band_gap_eV": 2.81, "stable_charges": [2, 0], "further_charges_may_be_stable": true, "transition_levels": [{"charges": "+2/0", "above_valence_band_eV": 1.56, "below_conduction_band_eV": 1.25}], "formation_energy_with_fermi_level_at_valence_band_top_eV": {"+2": -2.45, "+1": -0.54, "0": 0.67}, "formation_energy_with_fermi_level_in_mid_gap_eV": 0.36, "growth_for_these_energies": {"favours_the_defect": "most", "chemical_potentials_from_elements_at_0_K_eV": {"Sb": -0.75, "Bi": -0.43}, "in_equilibrium_with": ["solid Ba₄Sb₂O₉ (structure by analogy)", "solid BaSb₂O₆ from the Materials Project", "solid Ba₂Sb₂O₅ from the Materials Project"]}, "opposite_growth": {"chemical_potentials_from_elements_at_0_K_eV": {"Sb": -4.14, "Bi": -1.72}, "in_equilibrium_with": ["solid BaBiO₃ from the Materials Project"], "adds_to_formation_energy_eV": 2.1}, "capture_of_a_carrier": {"charge_before": 1, "captures": "electron", "zero_phonon_line_eV": 1.6, "relaxation_energy_eV": 0.74, "mean_phonon_energy_meV": 57, "huang_rhys_factor": 13.0, "classical_barrier_to_nonradiative_capture_eV": 0.25, "emission_peak_if_radiative_eV": 0.86, "emission_width_at_300_K_eV": 0.54}}, "structure": {"cell": {"a": 10.465, "b": 6.041, "c": 6.094, "beta": 125.32}, "sites": [["Ba", "4i", 0.2489, 0, 0.7459], ["Bi", "2a", 0, 0, 0], ["Sb", "2d", 0, 0.5, 0.5], ["O", "4i", 0.2692, 0, 0.2141], ["O", "8j", 0.0294, 0.2666, 0.2999]], "relaxed_in": "r²SCAN", "starting_structure": "a measured one from the Crystallography Open Database"}, "ground_state": {"method": "r²SCAN", "program": "our DFT code", "energy_above_hull_meV_per_atom": 0, "magnetic_order": "none"}, "notes_on_the_results": {"notes": ["Aligned by the mean electrostatic potential, HSE06's valence-band top lies 0.41 eV below r²SCAN's, and its conduction-band bottom 0.14 eV above r²SCAN's, whose gap is 2.25 eV with the supercell's settings. These values leave out spin–orbit coupling, which narrows the ground state's gap by 0.26 eV. Unless it is said below, a deep level stays put while those edges move, so its depth changes by that edge's shift.", "The level (+2/0) takes more than one electron at once (negative U), and there the charge +1 lies 0.35 eV higher.", "At a charge of 0, it has 6 O at 2.26 Å, where Bi had 6 O at 2.32 Å. At a charge of +2, it has 6 O at 2.05 Å, where Bi had 6 O at 2.32 Å. At a charge of −2, it has 6 O at 1.96 to 2.44 Å, where Bi had 6 O at 2.32 Å.", "At a charge of +1 the defect can capture an electron from the conduction-band bottom, which frees 1.60 eV. The atoms then move, by 1.9 amu^½ Å in mass-weighted distance, and give 0.74 eV to phonons, so the emission peaks at 0.86 eV. Of that relaxation, 0.27 eV is the correction for the cell's size, mostly for the ions' polarisation beyond it. The motion and its forces are only those within the cell. By the forces that set off that motion, the phonons' mean energy is 57 meV, and so the Huang–Rhys factor is 13. That makes the band 0.49 eV wide at half its height in the cold, and 0.54 eV at 300 K. The two states' parabolas cross 0.25 eV up, which is the classical barrier to capture without light. Any error in HSE06's gap passes into these energies. This capture is at the level (+1/0), 1.20 eV above the valence-band top and 1.60 eV below the conduction-band bottom. That isn't among the levels above, since the state at a charge of +1 misses being stable by 0.35 eV where it comes nearest. In that state, with one unpaired electron, it has 6 O at 2.16 Å, where Bi had 6 O at 2.32 Å. Stiff modes rule the phonons' mean energy, so the Huang–Rhys factor is a lower bound. In our tests in GaN, this method's emission peaks were 0.15 to 0.9 eV too low.", "At a charge of +2 at least one starting structure didn't settle, or rearranged the whole cell, and is left out.", "At a charge of −2, but for the move of the conduction-band bottom to HSE06's, electrons are bound hardly more deeply than in the perfect crystal, if at all, and may lie on the host. So that charge isn't counted. Whether a charge more negative than 0 is stable isn't known, since that turns on an energy that this method can't give.", "These numbers aren't settled, and are only for information. With the Fermi level at the valence-band top, the formation energy came out at 3.72 eV at a charge of −1 and 6.08 eV at −2. Counted from the valence-band top, the runs put the level (0/−2) at 2.71 eV.", "O₂ is taken as no richer than at 1000 K and 1 bar, and all else is at 0 K. With the Fermi level less than 1.23 eV above the valence-band top its energy is below zero, so it would form until it had pushed the Fermi level back.", "The remaining notes are on the crystal's structure and ground state.", "Without spin–orbit coupling, a wide gap in r²SCAN of an oxide of Bi is typically within about 10% of the measured edge of absorption."]}, "run_times": {"this_property": ["Our DFT code, r²SCAN single point (10 atoms, 4×4×4 k-mesh): 8 s on 4 vCPUs (AMD EPYC).", "Our DFT code, HSE06 single point with band energies (10 atoms, 4×4×4 k-mesh, bands at 3 k-points): 40 s on 16 vCPUs (AMD EPYC).", "Our DFT code, r²SCAN single point with band energies (10 atoms, 5×5×5 k-mesh, bands at 4 k-points): 10 s on 4 vCPUs (AMD EPYC).", "Our DFT code, r²SCAN DFPT Γ-point phonons, permittivity and Born charges with their ground state (10 atoms, 4×4×4 k-mesh, further k-points of its own for the field's response): 22 s on 16 vCPUs (AMD EPYC).", "pydefect, finite-size charge corrections, 18 runs: 2 to 3 s each on 4 vCPUs, summing to 43 s.", "Its runs, timed or not, include those on the perfect crystal, and any on an element, but not those behind its hull of competing phases."]}}